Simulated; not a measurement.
{"material": "amorphous Hf₇₉Al₁₅La₆ oxide", "nominal_atomic_percent": {"Al": 5.18, "Hf": 27.29, "La": 2.07, "O": 65.46}, "how_its_cells_were_made": "The learned potential PET-MAD-S 1.6 cooled 6 melts of about 100 atoms (starting temperature 4200 to 4500 K) at 93 to 290 K/ps, with its pressure corrected to DFT's, to 45% of their starting temperature, and then to 300 K in a few ps. VASP, in r²SCAN+rVV10 without spin, then relaxed each glass's atoms and volume at 0 K. Springs kept the hot anions from pairing. So fast a quench leaves more disorder than a real glass has, and the composition may really crystallise or unmix.", "cell": "Number 5 of 6. One cell's values scatter about the glass's.", "atoms_in_the_cell": {"Al": 5, "Hf": 28, "La": 1, "O": 65}, "structure": {"method": "A learned potential's quench, last relaxed in r²SCAN+rVV10 by our DFT code.", "cubic_cell_side_angstrom": 10.77, "positions_angstrom": {"Al": [[3.27, 5.47, 3.66], [4.78, 3.13, 10.25], [6.4, 1.87, 7.64], [9.14, 0.16, 7.87], [5.09, 4.21, 6.03]], "Hf": [[2.49, 3.48, 8.43], [4.58, 6.11, 8.8], [0.57, 7.13, 3.85], [5.97, 7.43, 4.67], [1.04, 2.01, 2.33], [9.37, 8.63, 6.27], [2.06, 7.66, 6.56], [6.2, 10.6, 4.98], [2.26, 5.33, 0.76], [7.72, 5.86, 6.99], [8.66, 2.74, 5.63], [3.32, 0.55, 0.26], [4.51, 9.47, 7.67], [8.78, 5.18, 3.49], [2.14, 9.65, 2.75], [6.95, 10.13, 1.74], [9.79, 2.95, 8.8], [1.14, 4.21, 5.59], [0.12, 6.17, 8.7], [7.76, 8.14, 9.35], [7.93, 2.49, 1.84], [9.41, 10.67, 3.75], [7.73, 4.86, 10.3], [4.75, 8.54, 0.11], [10.08, 7.73, 0.9], [4.3, 2.5, 3.0], [9.86, 0.17, 0.35], [5.79, 5.37, 2.08]], "La": [[1.41, 0.62, 5.81]], "O": [[1.41, 3.61, 1.23], [7.06, 6.13, 3.54], [6.96, 8.92, 0.18], [9.63, 9.09, 10.21], [3.07, 9.26, 1.06], [1.12, 0.56, 0.63], [2.12, 8.55, 4.43], [3.54, 6.95, 10.3], [5.87, 4.45, 0.15], [4.14, 4.02, 4.55], [4.17, 4.41, 7.55], [2.87, 0.97, 2.42], [1.45, 5.28, 7.43], [3.23, 1.96, 9.45], [4.4, 2.19, 0.91], [9.12, 9.64, 1.87], [4.84, 1.08, 4.27], [6.41, 9.11, 3.5], [8.16, 10.32, 5.44], [2.09, 2.64, 6.69], [1.96, 6.17, 2.56], [10.68, 5.14, 4.29], [9.97, 0.95, 9.22], [2.25, 5.93, 5.08], [5.63, 8.18, 8.92], [10.28, 3.31, 6.73], [9.7, 6.72, 2.57], [6.43, 3.01, 6.23], [0.75, 8.45, 2.09], [1.64, 2.9, 4.06], [10.45, 10.24, 6.95], [7.96, 4.68, 1.62], [6.68, 5.99, 8.81], [8.77, 3.14, 10.56], [5.13, 10.46, 1.13], [5.65, 0.38, 7.06], [9.16, 7.15, 7.91], [3.51, 4.5, 9.96], [0.61, 6.36, 10.7], [3.82, 7.31, 7.42], [9.97, 1.39, 5.02], [6.14, 3.15, 2.62], [4.58, 6.6, 3.56], [0.13, 7.27, 5.91], [7.5, 0.77, 3.23], [5.86, 5.8, 6.11], [8.82, 4.69, 8.46], [0.74, 0.14, 3.5], [8.68, 3.17, 3.62], [5.27, 8.98, 5.78], [3.84, 4.59, 2.11], [1.1, 7.75, 8.31], [3.99, 10.08, 9.52], [0.66, 3.85, 9.32], [7.74, 7.5, 5.82], [2.7, 9.64, 6.85], [9.85, 1.52, 2.03], [8.45, 4.77, 5.54], [8.09, 9.56, 8.0], [8.24, 1.68, 7.5], [5.66, 6.98, 1.05], [7.85, 0.83, 0.59], [8.68, 6.63, 10.54], [6.0, 2.64, 9.09], [9.97, 8.83, 4.33]]}}, "density": {"method": "The volume that VASP's r²SCAN+rVV10 gave after the learned potential's quench.", "known_error": "It was 4% from the measured density (root mean square) in 45 oxide glasses and dense films.", "g_per_cm3": 8.39}, "thermal_conductivity": {"method": "Calculated by the harmonic theory of Allen and Feldman, in r²SCAN+rVV10 without spin, by our plane-wave PAW DFT code. That relaxed the cell's atoms again at its volume, to 0.003 eV/Å, and found its force constants by perturbation theory, at 500 eV and Γ. They were interpolated to 4×4×4 wavevectors, with the long-ranged forces of the Born charges. A mode's diffusivity sums its couplings to the others by the heat flux, and we gave that sum's delta function a Gaussian's standard deviation of 1.2 meV, which is four spacings of the lower half of the modes. The modes have Bose–Einstein statistics, and the structure is frozen at every temperature. Anharmonicity, the long free paths of sound waves, any electrons' heat and a film's interfaces are left out.", "known_error": "It usually reads low, and it failed its check on films. For about 55 bulk oxide glasses at room temperature, it gave a median 0.8 of the measured value, and 0.65 to 1.1 for eight in ten. About a quarter of those were measured as diffusivities, which we multiplied by our own heat capacities. For 19 oxide and nitride films the median was 0.8 too, but that range was 0.5 to 1.6, and it predicted the changes between one laboratory's films no better than assuming none. In–Zn and In–Ga–Zn oxides read 0.45 to 0.75, and no oxide of Hf or Zr could be checked. Other temperatures are nearly unchecked, and the cold values can be much lower still, as Si₃N₄'s was at 100 K.", "at_300_k_w_per_m_k": 0.864, "along_x_y_and_z_at_300_k_w_per_m_k": [0.802, 0.891, 0.898], "by_temperature_w_per_m_k": {"100 K": 0.426, "150 K": 0.586, "200 K": 0.707, "250 K": 0.798, "300 K": 0.864, "400 K": 0.948, "500 K": 0.996, "600 K": 1.02}}, "dielectric_response": {"method": "Perturbation theory in r²SCAN+rVV10 by our DFT code, on a shifted 2×2×2 mesh, with the ions' part from the harmonic modes at Γ. One soft mode can dominate that part in a cell.", "known_error": "These weren't themselves checked against measurements. In 356 oxide cells both constants were a median 2% above those of a method in VASP, whose static constant erred by about 25% against measured oxides. That one was 1.6 to 1.8 times too high for five of nine films with much La or Zr, and only 0.4 to 0.6 of the four highest measured constants, those of Nb₂O₅, SrTa₂O₆, LaLuO₃ and a bismuth borate.", "electronic_dielectric_constant": 4.09, "static_dielectric_constant": 18.1, "mean_born_charges_e": {"Al": 2.92, "Hf": 4.92, "La": 4.37, "O": -2.41}}, "notes_on_the_results": {"remarks": ["1 of the 6 melts showed Bragg peaks at first, and ended amorphous only when cooled again, faster."]}, "run_times": ["r²SCAN+rVV10 relaxation, perturbation theory with a field and Allen–Feldman sums in our DFT code (99 atoms): 823 s on 16 vCPUs (AMD EPYC)."]}